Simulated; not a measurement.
{"formula": "Sr6MgRu2O12", "space_group": "C2/m", "property": "band gap", "method": {"name": "HSE06, without phonons or spin–orbit coupling", "program": "dft", "known_error": "In our one test on a magnet of a 4d or 5d metal HSE06's gap was about 2 eV wider than the measured one, and in 44 magnetic insulators of 3d metals it missed by 0.7 eV on average."}, "notes": ["Whether the gap is direct is left open, since the calculated cell is nearly 3 copies of a smaller one, whose bands it folds together.", "Excitations within a partly filled d shell can absorb light far below this gap.", "The remaining notes are on the crystal's structure and ground state.", "r²SCAN can choose the wrong magnetic order, or give one to a crystal that really has none."], "caution": "The crystal's structure or ground state is in some doubt; see the notes after the results.", "values": {"band_gap_eV": 2.6, "gap_type": null, "least_direct_gap_eV": null}, "structure": {"cell": {"a": 16.541, "b": 5.516, "c": 6.903, "beta": 113.54}, "sites": [["Sr", "4i", 0.1128, 0, 0.7081], ["Sr", "4i", 0.2084, 0, 0.2913], ["Sr", "4i", 0.4512, 0, 0.7107], ["Mg", "2a", 0, 0, 0], ["Ru", "4i", 0.334, 0, 0.001], ["O", "4e", 0.25, 0.25, 0], ["O", "4i", 0.057, 0, 0.3317], ["O", "4i", 0.281, 0, 0.6839], ["O", "4i", 0.3853, 0, 0.315], ["O", "8j", 0.086, 0.2585, -0.0002]], "relaxed_in": "r²SCAN", "starting_structure": "a guess, made by putting other elements into another crystal's structure, and relaxing or resizing it with learned potentials"}, "ground_state": {"method": "r²SCAN", "program": "dft", "energy_above_hull_meV_per_atom": 0, "band_gap_eV": 1.41, "magnetic_order": "antiferromagnetic"}, "notes_on_the_results": {"notes": ["The remaining notes are on the crystal's structure and ground state.", "The ground state leaves out spin–orbit coupling, which is strong on Ru, and can change or remove the moments, and with them the order and any gap."]}, "run_times": {"this_property": ["HSE06 single point with band energies (21 atoms, 36 k-points, bands at 7 k-points, spin-polarised): 3.5 min on 16 vCPUs (AMD EPYC)."]}}